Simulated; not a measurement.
{"formula": "AgV2O6H", "space_group": "C2/c", "property": "electric field gradients and quadrupole couplings", "method": {"name": "r²SCAN", "program": "dft", "known_error": "In our tests on 74 crystals, 83 quadrupole couplings of various elements lay typically 10% from the measured ones, and within 25% four times in five, though small ones can be far off."}, "notes": ["The gradients are for atoms at rest. Vzz is the tensor's principal value of largest size. A coupling is the size of eQVzz/h, for the isotope's tabulated quadrupole moment Q (Stone, IAEA, INDC(NDS)-0833, 2021). A site's number counts its element's sites in the structure's order.", "Our tests had no ²H. Where water or a CH₃, NH₃ or NH₄ group turns, a measured coupling is an average, and can be far smaller.", "The remaining notes are on the crystal's structure and ground state.", "r²SCAN puts Cu's and Ag's filled d levels too high, so such a compound's gap is typically 0.8 to 1.5 eV too narrow, and can close."], "caution": "Some of these results are doubtful; see the notes after them.", "values": {"sites": {"Ag": {"Vzz_1e21_V_per_m2": -4.25, "asymmetry": 0.89}, "V": {"Vzz_1e21_V_per_m2": -3.72, "asymmetry": 0.35, "Vzz_axis": "at 12° to its shortest bond (to O)", "isotope": "51V", "quadrupole_coupling_size_MHz": 4.67, "highest_NQR_line_MHz": 0.989}, "O1": {"Vzz_1e21_V_per_m2": -5.2, "asymmetry": 0.82, "isotope": "17O", "quadrupole_coupling_size_MHz": 3.22, "highest_NQR_line_MHz": 0.876}, "O2": {"Vzz_1e21_V_per_m2": 2.64, "asymmetry": 0.74, "isotope": "17O", "quadrupole_coupling_size_MHz": 1.63, "highest_NQR_line_MHz": 0.451}, "O3": {"Vzz_1e21_V_per_m2": 4.26, "asymmetry": 0.29, "isotope": "17O", "quadrupole_coupling_size_MHz": 2.64, "highest_NQR_line_MHz": 0.778}, "H": {"Vzz_1e21_V_per_m2": 0.72, "asymmetry": 0.03, "isotope": "2H", "quadrupole_coupling_size_MHz": 0.05, "highest_NQR_line_MHz": 0.038}}}, "structure": {"cell": {"a": 10.744, "b": 9.647, "c": 5.763, "beta": 106.9}, "sites": [["Ag", "4e", 0, 0.1528, 0.25], ["V", "8f", 0.2402, 0.4092, 0.2247], ["O", "8f", 0.0936, 0.101, 0.6794], ["O", "8f", 0.1754, 0.2558, 0.1905], ["O", "8f", 0.1878, 0.502, 0.9488], ["H", "4e", 0, 0.8864, 0.25]], "relaxed_in": "r²SCAN", "starting_structure": "a calculated one from the Alexandria database"}, "ground_state": {"method": "r²SCAN", "program": "dft", "energy_above_hull_meV_per_atom": 56, "magnetic_order": "none"}, "notes_on_the_results": {"notes": ["By Löwdin's projections, V's d orbitals hold 3.25 electrons, and dxy + dx²−y² − (dxz + dyz)/2 − dz² is −0.23, with z along the axis of Vzz. These counts move charge from anions to cations, so they compare only between sites with like neighbours, and to about 0.03 electron. A positive imbalance makes Vzz more positive, but uneven p orbitals, which aren't counted, often outweigh it.", "Where the asymmetry is near 1, Vzz's sign and axis say little."]}, "run_times": {"this_property": ["r²SCAN single point with electric field gradients (20 atoms, 144 k-points): 10 s on 16 vCPUs (Intel Xeon).", "r²SCAN single point (20 atoms, 144 k-points): 21 s on 16 vCPUs (Intel Xeon).", "Together these used 8.3 vCPU-minutes."]}}